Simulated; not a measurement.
{"material": "amorphous SiO₂/largely crystalline HfO₂ with an oxide layer of 50% Ce and 50% Gd, at 10.9×10¹⁴ cations/cm²", "family": "thinner and thicker dipole layers between amorphous silica and largely crystalline hafnia", "design": {"dopant": "Ce", "codopant": "Gd", "share": 50, "cations": 12}, "added_cations_1e14_per_cm2": {"Ce": 5.44, "Gd": 5.44}, "method": "Learned potentials made this structure. NEP89 quenched the two films, and PET-MAD relaxed them, and then, with every mass set to 25 u, melted the middle of the stack at 5000 K, held it at 3200 K for 4.5 ps, cooled it to 1400 K in 9 ps and then to 100 K, and relaxed it. r²SCAN in VASP at 420 eV (PAW, Γ point, dipole correction) then relaxed it for up to 12 steps, towards 0.12 eV/Å. Atoms tagged 0 stayed where the potentials put them, and those tagged 2 moved as one body. A threshold shift is the vacuum step of a blank, which is the same stack with a layer of HfO₂, less this stack's. The learned potential is poor for open 4f shells, so it melted Y in place of Gd, and only the DFT relaxation tells the two apart. There Gd is trivalent, with its 4f electrons held in the core, so their levels are left out of the gap. Our DFT code has no PAW file of Eu, Gd or Yb with 4f in the core, so VASP calculated these cells. The undoped ones are our DFT code's. The blank's layer has as many cations as this one. What HSE06 adds to the blank is taken from a blank with eight. No cell was tested for whether bonds still join the silica to the hafnia.", "check_against_measurements": "At this dose the method failed its check. With La, Al and Y, mean shifts from the blank were 0.37 V off, where predicting no shift gives 0.29, though the three came out in the measured order. From the stack with no layer, which wasn't the check's zero, they were 0.20 V off. The measured values were interpolated or scaled from other doses, and the other elements and quantities are unchecked at this one. No measured shift was compared for Ce. Measured with Gd alone, in other stacks: about −0.35 V from a cap of unknown dose, though +0.11 V without the gate's silicon overlayer (Caraveo-Frescas et al., Applied Physics Letters, 2012).", "limits": "There is no silicon channel, gate metal or fixed charge, and the layer was put at the interface by hand. The potentials have no explicit long-range electrostatics. PET-MAD's energies favour large dipoles more than r²SCAN's do, so it probably exaggerates differences between layers. The slab's free faces can set its gap. The melt's height is fixed by an assumed volume for each oxide, which the added thickness mostly repeats.", "note": "This is one small glass. Its step scatters from glass to glass by 0.6 to 1.2 V, depending on the layer, so only the mean of many is a prediction. A state's shares are of its weight inside VASP's PAW spheres, and another division would give other shares.", "zero_of_the_shifts": "The blank only adds HfO₂ to HfO₂, which should shift nothing, yet its vacuum step lies 0.41 ± 0.05 V from that of the stack with no layer, for an unknown cause. So the zero of these shifts is unsure by about that much, and those from the blank were mostly more negative than the measured ones.", "threshold_shift_of_all_cells_V": {"mean": -0.702, "standard_error": 0.07, "cells": 125, "mean_from_the_stack_with_no_layer": -0.285}, "r2SCAN": {"vacuum_step_hafnia_less_silica_eV": -1.036, "slab_gap_eV": 1.061, "highest_filled_state_shares": {"Si": 0.0, "O": 0.89, "Hf": 0.1, "Ce": 0.0, "Gd": 0.01}, "lowest_empty_state_shares": {"Si": 0.0, "O": 0.02, "Hf": 0.0, "Ce": 0.98, "Gd": 0.0}, "threshold_shift_V": -1.079, "largest_force_left_eV_per_angstrom": 0.249, "dopants": {"Ce": {"effective_coordination_number": 4.9, "oxygen_bond_angstrom": 2.221, "share_of_its_oxygens_on_Si": 0.54, "share_of_its_oxygens_on_Hf": 0.38}, "Gd": {"effective_coordination_number": 6.38, "oxygen_bond_angstrom": 2.333, "share_of_its_oxygens_on_Si": 0.38, "share_of_its_oxygens_on_Hf": 0.65}}, "Si_O_Si_bridges": 36, "oxygens_on_one_Si": 24, "O_O_bonds": 0}, "structure_from_the_learned_potentials": {"cell_angstrom": [10.5, 10.5, 31.0], "elements": "Si O Si O Si O Si Si O O O Si O Si O O O Si O O O O Si O Si O O O O Si O O O O O O Si Si Si Si Si O O O O O Si O O O O O O O O O Si O O O Si Si O O O Si O Si O O Si Si O O Hf Hf O O Hf O Hf O O O O Hf Hf O Hf O Hf O O Hf O O O O O Hf O Hf O O O O Hf O O O O Hf O O Hf O O Hf Hf O O Hf O Hf Hf O Hf O O O Hf O O O Hf O O O O O O Hf Hf O O Ce O O O Ce O O Gd O O O O Ce O O O Gd Gd O O O O Ce Gd O O Gd Gd O Ce O Ce", "tags": "010100001111110111111101100110010010111010000111100000100001010011010010121221122121122112221112211121211111221211112211122212121221221222121222111111111111111111111111111111111", "positions_angstrom": [[3.743, 9.258, 7.298], [7.864, 3.563, 12.635], [0.996, 9.025, 6.456], [4.012, 1.148, 10.931], [5.669, 6.847, 7.464], [3.729, 0.395, 7.511], [1.188, 6.043, 6.137], [9.689, 3.949, 5.906], [2.442, 8.407, 12.681], [10.036, 8.746, 11.844], [6.01, 2.856, 10.925], [8.715, 1.334, 9.333], [1.513, 7.607, 10.254], [0.598, 5.09, 11.484], [6.398, 7.084, 8.889], [8.495, 7.437, 13.549], [1.704, 2.231, 14.061], [3.837, 9.951, 18.026], [0.343, 4.681, 9.948], [0.205, 0.814, 12.233], [4.4, 5.107, 14.292], [0.618, 3.761, 12.362], [3.985, 4.706, 6.258], [8.94, 0.098, 10.314], [0.911, 3.61, 13.96], [5.349, 4.508, 5.332], [6.988, 3.467, 7.166], [8.619, 2.731, 10.184], [6.285, 6.048, 13.028], [10.188, 5.199, 8.571], [9.614, 4.097, 7.533], [6.532, 6.075, 15.581], [8.946, 6.193, 8.856], [3.477, 3.138, 6.497], [2.002, 5.804, 11.927], [4.702, 2.614, 8.578], [7.5, 3.511, 11.068], [9.077, 7.467, 12.064], [4.562, 2.467, 10.213], [4.295, 1.884, 7.194], [9.543, 10.301, 11.783], [2.595, 9.152, 6.149], [4.532, 5.652, 7.509], [8.241, 4.316, 5.2], [0.747, 9.041, 8.067], [3.638, 3.725, 10.699], [5.475, 6.395, 14.442], [7.948, 7.496, 10.907], [4.638, 7.758, 14.448], [8.18, 1.117, 6.162], [0.695, 7.567, 5.79], [9.844, 1.242, 8.171], [0.072, 10.287, 5.968], [0.232, 5.026, 5.319], [1.716, 10.198, 10.276], [2.716, 5.594, 5.733], [6.854, 4.629, 6.015], [5.634, 1.477, 6.382], [7.288, 1.22, 8.573], [8.4, 10.442, 12.91], [9.772, 1.103, 6.52], [8.506, 10.021, 18.588], [5.046, 8.304, 6.961], [3.22, 8.6, 8.691], [7.157, 5.023, 10.447], [7.618, 6.444, 9.743], [6.85, 6.189, 6.524], [1.754, 8.92, 9.329], [0.929, 5.877, 7.748], [10.278, 2.436, 5.722], [2.512, 7.315, 11.502], [7.044, 1.832, 7.077], [9.724, 1.452, 22.067], [3.032, 3.045, 23.787], [8.614, 6.74, 18.039], [1.784, 6.537, 25.374], [5.887, 4.792, 25.797], [1.885, 2.404, 20.392], [3.353, 10.035, 21.569], [0.637, 4.788, 25.8], [1.784, 3.039, 25.373], [9.317, 4.89, 17.643], [8.282, 3.039, 23.788], [7.695, 9.507, 19.907], [7.71, 3.062, 15.669], [9.696, 8.287, 24.269], [7.034, 3.04, 25.374], [3.179, 2.693, 16.491], [3.249, 3.244, 21.676], [0.64, 8.288, 25.794], [4.446, 8.291, 24.269], [5.561, 10.041, 23.984], [4.48, 4.773, 22.216], [2.792, 8.46, 14.813], [3.975, 1.336, 22.182], [0.639, 1.29, 25.796], [8.281, 6.542, 23.787], [1.977, 4.729, 21.652], [1.817, 7.16, 20.529], [2.542, 2.848, 18.452], [3.08, 4.793, 25.746], [8.171, 6.434, 21.678], [0.31, 6.536, 23.984], [9.347, 2.772, 19.88], [8.536, 8.792, 17.547], [3.969, 8.245, 22.174], [7.245, 9.895, 21.84], [9.358, 8.289, 22.149], [0.312, 3.04, 23.983], [3.03, 10.039, 23.786], [9.048, 6.767, 15.951], [9.697, 4.788, 24.27], [9.352, 4.795, 22.208], [6.779, 3.251, 18.597], [0.256, 1.315, 20.317], [1.448, 10.206, 21.008], [8.331, 1.293, 25.745], [1.783, 10.038, 25.371], [8.309, 3.103, 21.574], [4.295, 3.286, 19.828], [7.078, 1.443, 21.338], [9.697, 1.29, 24.27], [5.888, 1.29, 25.799], [7.032, 6.54, 25.372], [5.695, 4.8, 19.28], [3.081, 8.29, 25.744], [3.145, 6.321, 21.722], [3.08, 1.291, 25.739], [6.719, 7.916, 21.697], [8.328, 4.791, 25.742], [4.446, 4.791, 24.27], [4.351, 6.314, 20.02], [8.332, 8.29, 25.746], [8.28, 10.041, 23.788], [3.467, 4.648, 16.046], [5.56, 3.04, 23.985], [3.031, 6.54, 23.787], [5.889, 8.292, 25.796], [5.352, 10.093, 20.882], [0.308, 10.039, 23.984], [1.96, 4.693, 17.732], [4.448, 1.29, 24.268], [7.034, 10.04, 25.375], [5.56, 6.542, 23.982], [0.842, 1.911, 18.002], [8.784, 2.899, 17.644], [7.09, 4.748, 20.966], [10.007, 10.243, 19.185], [7.572, 10.41, 15.281], [0.576, 6.125, 16.164], [4.052, 6.982, 11.115], [6.752, 6.516, 18.704], [2.658, 6.725, 18.533], [3.609, 0.964, 18.618], [9.879, 6.044, 11.971], [2.988, 9.671, 16.671], [9.126, 6.813, 19.972], [8.465, 1.693, 14.286], [2.752, 10.385, 14.245], [4.571, 5.053, 17.62], [7.83, 0.888, 18.116], [5.614, 8.2, 19.707], [5.867, 1.3, 19.322], [0.433, 7.207, 18.031], [9.975, 3.812, 14.712], [3.414, 8.851, 19.181], [2.784, 6.744, 16.233], [4.684, 5.132, 11.83], [0.15, 8.38, 20.355], [0.771, 8.129, 15.079], [5.456, 9.823, 18.069], [8.096, 5.238, 14.335], [1.703, 1.027, 15.87], [10.066, 0.628, 15.397], [2.325, 0.476, 12.193], [1.787, 4.771, 14.708], [9.008, 9.029, 15.144]]}, "structure_after_r2SCAN": {"cell_angstrom": [10.5, 10.5, 31.0], "elements": "Si O Si O Si O Si Si O O O Si O Si O O O Si O O O O Si O Si O O O O Si O O O O O O Si Si Si Si Si O O O O O Si O O O O O O O O O Si O O O Si Si O O O Si O Si O O Si Si O O Hf Hf O O Hf O Hf O O O O Hf Hf O Hf O Hf O O Hf O O O O O Hf O Hf O O O O Hf O O O O Hf O O Hf O O Hf Hf O O Hf O Hf Hf O Hf O O O Hf O O O Hf O O O O O O Hf Hf O O Ce O O O Ce O O Gd O O O O Ce O O O Gd Gd O O O O Ce Gd O O Gd Gd O Ce O Ce", "tags": "010100001111110111111101100110010010111010000111100000100001010011010010121221122121122112221112211121211111221211112211122212121221221222121222111111111111111111111111111111111", "positions_angstrom": [[3.743, 9.258, 7.298], [7.721, 3.613, 12.646], [0.996, 9.025, 6.456], [3.816, 1.384, 11.005], [5.669, 6.847, 7.464], [3.729, 0.395, 7.511], [1.188, 6.043, 6.137], [9.689, 3.949, 5.906], [2.253, 8.374, 12.781], [9.97, 8.755, 11.878], [5.96, 2.856, 10.913], [8.709, 1.337, 9.338], [1.497, 7.608, 10.266], [0.58, 5.081, 11.477], [6.398, 7.084, 8.889], [8.452, 7.378, 13.56], [1.541, 2.222, 14.105], [3.537, 9.983, 18.121], [0.351, 4.658, 9.938], [0.093, 0.822, 12.248], [4.244, 5.135, 14.358], [0.542, 3.764, 12.374], [3.985, 4.706, 6.258], [8.907, 0.088, 10.31], [0.735, 3.598, 13.987], [5.349, 4.508, 5.332], [6.988, 3.467, 7.166], [8.584, 2.725, 10.217], [6.118, 6.156, 13.139], [10.188, 5.199, 8.571], [9.614, 4.097, 7.533], [6.324, 6.128, 15.697], [8.946, 6.193, 8.856], [3.477, 3.138, 6.497], [1.988, 5.788, 11.924], [4.702, 2.614, 8.578], [7.442, 3.52, 11.063], [9.041, 7.45, 12.082], [4.5, 2.579, 10.199], [4.295, 1.884, 7.194], [9.441, 10.293, 11.805], [2.595, 9.152, 6.149], [4.532, 5.652, 7.509], [8.241, 4.316, 5.2], [0.747, 9.041, 8.067], [3.68, 3.958, 10.552], [5.27, 6.449, 14.554], [7.907, 7.484, 10.925], [4.438, 7.808, 14.556], [8.18, 1.117, 6.162], [0.695, 7.567, 5.79], [9.844, 1.242, 8.171], [0.072, 10.287, 5.968], [0.232, 5.026, 5.319], [1.737, 10.164, 10.34], [2.716, 5.594, 5.733], [6.854, 4.629, 6.015], [5.634, 1.477, 6.382], [7.288, 1.22, 8.573], [8.275, 10.432, 12.907], [9.772, 1.103, 6.52], [8.19, 10.099, 18.634], [5.046, 8.304, 6.961], [3.22, 8.6, 8.691], [7.131, 5.028, 10.434], [7.616, 6.447, 9.74], [6.85, 6.189, 6.524], [1.752, 8.921, 9.34], [0.929, 5.877, 7.748], [10.278, 2.436, 5.722], [2.43, 7.337, 11.568], [7.044, 1.832, 7.077], [9.414, 1.477, 22.091], [2.75, 3.055, 23.801], [8.252, 6.788, 18.018], [1.501, 6.547, 25.387], [5.604, 4.802, 25.811], [1.577, 2.463, 20.408], [3.034, 10.04, 21.605], [0.355, 4.798, 25.814], [1.502, 3.049, 25.387], [9.0, 4.964, 17.588], [7.999, 3.049, 23.801], [7.404, 9.673, 20.002], [7.474, 3.128, 15.666], [9.413, 8.297, 24.283], [6.751, 3.05, 25.388], [2.91, 2.765, 16.538], [2.952, 3.256, 21.704], [0.357, 8.298, 25.807], [4.164, 8.301, 24.283], [5.278, 10.051, 23.998], [4.188, 4.776, 22.228], [2.574, 8.479, 14.874], [3.641, 1.347, 22.2], [0.357, 1.3, 25.81], [7.998, 6.553, 23.8], [1.694, 4.743, 21.705], [1.558, 7.147, 20.538], [2.229, 2.918, 18.483], [2.798, 4.803, 25.759], [7.959, 6.517, 21.713], [0.027, 6.546, 23.998], [9.036, 2.802, 19.915], [8.214, 8.842, 17.618], [3.708, 8.257, 22.184], [6.868, 10.059, 21.914], [9.249, 8.154, 22.182], [0.029, 3.05, 23.997], [2.748, 10.049, 23.799], [8.803, 6.878, 15.98], [9.414, 4.798, 24.284], [9.076, 4.833, 22.223], [6.509, 3.33, 18.628], [-0.04, 1.357, 20.371], [1.14, 10.275, 21.047], [8.049, 1.303, 25.759], [1.5, 10.048, 25.384], [8.02, 3.184, 21.609], [4.003, 3.317, 19.838], [6.742, 1.567, 21.404], [9.414, 1.3, 24.283], [5.606, 1.3, 25.812], [6.75, 6.55, 25.386], [5.415, 4.849, 19.34], [2.799, 8.3, 25.758], [2.855, 6.33, 21.761], [2.798, 1.302, 25.752], [6.53, 8.028, 21.783], [8.045, 4.801, 25.756], [4.164, 4.801, 24.284], [4.095, 6.337, 20.088], [8.049, 8.3, 25.759], [7.998, 10.051, 23.802], [3.217, 4.682, 16.072], [5.278, 3.05, 23.999], [2.749, 6.55, 23.8], [5.607, 8.303, 25.81], [5.049, 10.17, 20.982], [0.025, 10.049, 23.997], [1.667, 4.75, 17.739], [4.166, 1.3, 24.282], [6.752, 10.05, 25.388], [5.278, 6.552, 23.996], [0.529, 2.012, 18.008], [8.505, 2.942, 17.705], [6.825, 4.811, 20.987], [9.706, 10.359, 19.173], [7.337, 10.483, 15.252], [0.321, 6.176, 16.219], [4.009, 7.105, 11.254], [6.42, 6.541, 18.707], [2.466, 6.773, 18.538], [3.26, 1.025, 18.579], [9.878, 6.067, 11.909], [2.716, 9.587, 16.775], [8.771, 6.902, 19.928], [8.214, 1.707, 14.291], [2.616, 10.397, 14.319], [4.252, 5.126, 17.686], [7.51, 0.95, 18.107], [5.353, 8.235, 19.841], [5.547, 1.381, 19.363], [0.187, 7.264, 18.046], [9.78, 3.742, 14.702], [3.109, 8.968, 19.352], [2.538, 6.748, 16.204], [4.671, 5.227, 11.848], [-0.1, 8.412, 20.302], [0.55, 8.224, 15.142], [5.154, 9.856, 18.162], [7.905, 5.226, 14.45], [1.475, 1.018, 15.954], [9.836, 0.629, 15.397], [2.204, 0.546, 12.272], [1.567, 4.783, 14.744], [8.814, 9.072, 15.161]]}, "run_times": ["melt and quench of 2 cells with the learned potential PET-MAD, 64 runs (177 atoms): 2,506 to 5,642 s each on 4 vCPUs (AMD EPYC, Intel Xeon).", "r²SCAN relaxation in VASP, 128 runs (177 atoms): 2,319 to 20,330 s each on 16 vCPUs (AMD EPYC, Intel Xeon).", "HSE06 single point in VASP, 4 runs (177 atoms): 1,984 to 5,320 s each on 16 vCPUs (AMD EPYC)."]}